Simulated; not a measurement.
{"material": "amorphous SiO₂/largely crystalline HfO₂ with an oxide layer of 75% B and 25% Ga", "family": "dipole layers between amorphous silica and largely crystalline hafnia", "design": {"dopant": "B", "codopant": "Ga", "share": 25}, "added_cations_1e14_per_cm2": {"B": 5.44, "Ga": 1.81}, "method": "Learned potentials made this structure. NEP89 quenched the two films, and PET-MAD relaxed them, and then, with every mass set to 25 u, melted the middle of the stack at 5000 K, held it at 3200 K for 4.5 ps, cooled it to 1400 K in 9 ps and then to 100 K, and relaxed it. r²SCAN at 500 eV (PAW, Γ point, dipole correction) then relaxed it for up to 12 steps, towards 0.12 eV/Å. Atoms tagged 0 stayed where the potentials put them, and those tagged 2 moved as one body. The undoped stacks' and crystalline oxides' values were calculated beforehand in the DFT code, with the same PAW files. A threshold shift is the vacuum step of a blank, which is the same stack with a layer of HfO₂, less this stack's.", "check_against_measurements": "This method missed its check: for six elements, differences between mean shifts were 0.32 V off, where 0.25 was allowed and predicting no change gives 0.44. That supports a large change's direction, and not its size. The other quantities are unchecked. No measured shift was compared for B. No measured shift was compared for Ga.", "limits": "There is no silicon channel, gate metal or fixed charge, and the layer was put at the interface by hand. The potentials have no explicit long-range electrostatics. PET-MAD's energies favour large dipoles more than r²SCAN's do, so it probably exaggerates differences between layers. The slab's free faces can set its gap. The melt's height is fixed by an assumed volume for each oxide, which the added thickness mostly repeats.", "note": "This is one small glass. Its step scatters from glass to glass by 0.6 to 1.2 V, depending on the layer, so only the mean of many is a prediction. A state's shares are as the DFT code divides it among the atoms, and another division would give other shares.", "zero_of_the_shifts": "The blank only adds HfO₂ to HfO₂, which should shift nothing, yet its vacuum step lies 0.26 ± 0.05 V from that of the stack with no layer, for an unknown cause. So the zero of these shifts is unsure by about that much, and those from the blank were mostly more negative than the measured ones.", "threshold_shift_of_all_cells_V": {"mean": 0.026, "standard_error": 0.08, "cells": 128, "mean_from_the_stack_with_no_layer": 0.29}, "r2SCAN": {"vacuum_step_hafnia_less_silica_eV": -2.152, "slab_gap_eV": 4.288, "highest_filled_state_shares": {"O": 0.95, "Si": 0.03, "Hf": 0.0, "B": 0.0, "Ga": 0.01}, "lowest_empty_state_shares": {"O": 0.4, "Si": 0.0, "Hf": 0.6, "B": 0.0, "Ga": 0.0}, "threshold_shift_V": 1.126, "largest_force_left_eV_per_angstrom": 0.097, "dopants": {"B": {"effective_coordination_number": 2.9, "oxygen_bond_angstrom": 1.375, "share_of_its_oxygens_on_Si": 0.06, "share_of_its_oxygens_on_Hf": 0.82}, "Ga": {"effective_coordination_number": 3.84, "oxygen_bond_angstrom": 1.829, "share_of_its_oxygens_on_Si": 0.38, "share_of_its_oxygens_on_Hf": 0.38}}, "Si_O_Si_bridges": 46, "oxygens_on_one_Si": 4, "O_O_bonds": 0}, "structure_from_the_learned_potentials": {"cell_angstrom": [10.5, 10.5, 29.0], "elements": "O Si O Si O O O O O O Si O Si O O O O Si O Si O O O Si O O Si O O O O Si Si Si O O Si O Si O O O O O O O Si Si Si O Si O Si Si O Si O O O O Si O Si Si O O O O O O Si O O Hf O O O O O O O Hf O O Hf O O Hf Hf Hf Hf O O O O O Hf O O O O O Hf O Hf Hf Hf O Hf O Hf Hf O O O Hf O Hf Hf O O O O Hf O O O O O O Hf O O Hf O O Hf O O Hf Hf O O O B O B O O B O O B O B O O O Ga Ga B O O O", "tags": "10001100010110110101101110011001111100011100111000100111100001000000010011211212221112221112221121211221212112211211211221221222211222112112221111111111111111111111", "positions_angstrom": [[0.258, 5.534, 10.312], [8.499, 0.38, 6.643], [6.005, 5.307, 8.236], [9.253, 5.872, 7.178], [7.274, 2.428, 12.264], [6.856, 3.944, 10.27], [2.183, 1.842, 8.424], [8.112, 10.235, 8.086], [0.698, 2.908, 6.504], [6.233, 9.153, 9.814], [9.8, 2.844, 7.351], [8.733, 6.779, 11.228], [0.988, 1.9, 9.506], [5.594, 0.103, 7.617], [2.492, 4.705, 11.782], [9.074, 0.636, 11.574], [1.512, 9.627, 8.093], [5.983, 9.05, 11.439], [10.091, 1.973, 8.687], [9.765, 6.781, 9.984], [4.273, 4.109, 9.814], [7.318, 10.379, 5.631], [6.935, 1.105, 9.895], [4.005, 4.768, 11.276], [6.622, 10.372, 12.141], [7.854, 5.862, 6.346], [1.434, 7.113, 6.329], [0.693, 9.483, 12.228], [2.626, 8.594, 10.062], [1.994, 0.681, 6.064], [9.397, 4.352, 7.717], [1.387, 8.47, 11.169], [0.177, 0.482, 11.902], [0.934, 4.471, 11.356], [8.286, 7.224, 14.006], [4.433, 8.918, 11.877], [5.011, 2.874, 6.428], [5.503, 6.865, 6.128], [4.252, 7.87, 6.136], [6.62, 7.74, 12.131], [2.15, 7.473, 12.195], [0.973, 0.645, 10.484], [9.069, 6.907, 8.442], [4.816, 9.271, 5.42], [0.164, 8.091, 10.178], [4.37, 6.346, 11.236], [6.648, 3.882, 11.896], [2.5, 8.381, 8.484], [2.096, 2.129, 6.82], [8.59, 2.023, 6.621], [3.776, 7.464, 12.268], [5.71, 4.23, 5.847], [5.738, 3.947, 9.112], [7.78, 6.698, 12.521], [7.342, 5.132, 12.657], [7.515, 1.035, 11.433], [0.11, 4.273, 12.717], [1.685, 7.072, 7.949], [0.053, 6.23, 6.21], [9.991, 10.393, 6.337], [1.025, 9.971, 6.563], [5.062, 3.971, 12.244], [6.66, 10.376, 8.799], [6.28, 5.552, 6.635], [3.852, 8.416, 7.603], [5.303, 1.534, 5.546], [3.381, 3.003, 6.394], [5.571, 2.79, 7.973], [1.128, 8.597, 5.734], [1.077, 3.171, 10.438], [5.718, 0.02, 5.994], [2.946, 6.941, 5.643], [1.285, 2.588, 19.305], [8.414, 9.512, 17.891], [6.399, 9.227, 21.76], [5.164, 4.964, 16.205], [9.506, 0.611, 17.624], [6.396, 3.981, 21.761], [7.603, 4.856, 16.177], [8.149, 3.654, 23.572], [8.149, 8.906, 23.573], [4.647, 5.095, 22.055], [3.524, 7.53, 16.547], [9.179, 2.676, 14.773], [9.839, 1.657, 19.217], [9.897, 9.229, 21.757], [1.155, 1.212, 23.52], [8.147, 10.344, 22.047], [8.338, 4.412, 18.026], [2.935, 1.454, 19.422], [5.225, 1.163, 16.153], [9.901, 1.254, 21.566], [4.649, 1.212, 23.519], [2.895, 3.982, 21.762], [7.969, 7.865, 19.1], [9.874, 5.755, 17.9], [4.649, 10.342, 22.048], [4.604, 0.028, 19.874], [1.146, 3.652, 23.58], [6.367, 10.39, 17.846], [5.853, 2.47, 17.531], [6.398, 6.505, 21.57], [2.897, 7.758, 23.151], [8.292, 5.461, 19.947], [2.897, 2.506, 23.147], [4.67, 4.181, 18.122], [9.898, 2.508, 23.148], [2.413, 8.779, 18.535], [1.102, 4.44, 17.883], [1.143, 8.906, 23.574], [1.148, 5.093, 22.054], [9.894, 6.945, 19.51], [3.764, 2.195, 15.338], [2.9, 1.259, 21.56], [4.512, 2.68, 19.587], [2.91, 6.963, 19.625], [4.644, 3.652, 23.575], [6.418, 6.654, 19.588], [4.284, 9.35, 17.917], [9.901, 3.978, 21.761], [8.141, 1.216, 23.517], [1.131, 7.968, 20.2], [1.154, 6.465, 23.523], [1.146, 10.345, 22.046], [10.333, 8.745, 18.503], [2.902, 6.508, 21.567], [2.896, 9.233, 21.765], [9.897, 6.504, 21.57], [8.15, 6.464, 23.525], [4.932, 9.564, 15.889], [6.362, 1.356, 19.346], [6.396, 1.255, 21.561], [4.649, 8.902, 23.573], [6.399, 7.756, 23.152], [3.6, 0.704, 17.607], [8.13, 0.145, 19.83], [9.898, 7.761, 23.149], [4.562, 5.427, 19.99], [4.829, 7.853, 19.187], [6.396, 2.507, 23.145], [8.15, 5.094, 22.052], [4.648, 6.462, 23.529], [1.142, 10.453, 19.784], [1.491, 3.168, 15.399], [8.079, 2.105, 14.903], [7.992, 2.691, 19.259], [2.713, 2.87, 15.899], [8.177, 8.451, 16.125], [4.2, 7.079, 13.757], [1.1, 9.083, 19.223], [9.977, 3.24, 17.768], [3.184, 5.743, 18.012], [2.749, 6.411, 16.813], [6.461, 6.876, 15.554], [7.751, 7.547, 15.23], [2.885, 3.348, 17.236], [1.609, 5.893, 16.394], [6.424, 5.14, 18.372], [0.378, 2.964, 13.953], [4.775, 7.826, 15.227], [6.393, 5.444, 15.978], [6.978, 1.501, 15.095], [0.638, 1.418, 13.089], [1.21, 5.472, 19.722]]}, "structure_after_r2SCAN": {"cell_angstrom": [10.5, 10.5, 29.0], "elements": "O Si O Si O O O O O O Si O Si O O O O Si O Si O O O Si O O Si O O O O Si Si Si O O Si O Si O O O O O O O Si Si Si O Si O Si Si O Si O O O O Si O Si Si O O O O O O Si O O Hf O O O O O O O Hf O O Hf O O Hf Hf Hf Hf O O O O O Hf O O O O O Hf O Hf Hf Hf O Hf O Hf Hf O O O Hf O Hf Hf O O O O Hf O O O O O O Hf O O Hf O O Hf O O Hf Hf O O O B O B O O B O O B O B O O O Ga Ga B O O O", "tags": "10001100010110110101101110011001111100011100111000100111100001000000010011211212221112221112221121211221212112211211211221221222211222112112221111111111111111111111", "positions_angstrom": [[0.316, 5.487, 10.229], [8.499, 0.38, 6.643], [6.005, 5.307, 8.236], [9.253, 5.872, 7.178], [7.256, 2.365, 12.25], [6.854, 3.913, 10.265], [2.183, 1.842, 8.424], [8.112, 10.235, 8.086], [0.698, 2.908, 6.504], [6.232, 9.127, 9.782], [9.8, 2.844, 7.351], [8.746, 6.605, 11.166], [0.984, 1.858, 9.498], [5.594, 0.103, 7.617], [2.486, 4.654, 11.77], [9.07, 0.576, 11.579], [1.512, 9.627, 8.093], [6.003, 8.976, 11.398], [10.091, 1.973, 8.687], [9.79, 6.721, 9.951], [4.259, 4.035, 9.786], [7.318, 10.379, 5.631], [6.925, 1.085, 9.904], [3.985, 4.702, 11.234], [6.633, 10.289, 12.124], [7.854, 5.862, 6.346], [1.434, 7.113, 6.329], [0.715, 9.449, 12.238], [2.619, 8.591, 10.064], [1.994, 0.681, 6.064], [9.397, 4.352, 7.717], [1.39, 8.437, 11.17], [0.179, 0.431, 11.872], [0.936, 4.438, 11.316], [8.336, 7.116, 13.903], [4.458, 8.828, 11.854], [5.011, 2.874, 6.428], [5.503, 6.865, 6.128], [4.252, 7.87, 6.136], [6.657, 7.652, 12.041], [2.155, 7.412, 12.163], [0.948, 0.581, 10.446], [9.069, 6.907, 8.442], [4.816, 9.271, 5.42], [0.147, 8.043, 10.22], [4.337, 6.281, 11.085], [6.62, 3.814, 11.879], [2.5, 8.381, 8.484], [2.096, 2.129, 6.82], [8.59, 2.023, 6.621], [3.781, 7.366, 12.163], [5.71, 4.23, 5.847], [5.738, 3.947, 9.112], [7.791, 6.586, 12.444], [7.316, 5.049, 12.651], [7.512, 0.969, 11.428], [0.068, 4.276, 12.658], [1.685, 7.072, 7.949], [0.053, 6.23, 6.21], [9.991, 10.393, 6.337], [1.025, 9.971, 6.563], [5.036, 3.918, 12.217], [6.66, 10.376, 8.799], [6.28, 5.552, 6.635], [3.852, 8.416, 7.603], [5.303, 1.534, 5.546], [3.381, 3.003, 6.394], [5.571, 2.79, 7.973], [1.128, 8.597, 5.734], [1.071, 3.093, 10.475], [5.718, 0.02, 5.994], [2.946, 6.941, 5.643], [1.22, 2.489, 19.049], [8.362, 9.43, 17.678], [6.348, 9.131, 21.482], [5.104, 4.815, 15.929], [9.461, 0.512, 17.367], [6.345, 3.884, 21.484], [7.534, 4.651, 15.903], [8.098, 3.558, 23.294], [8.097, 8.809, 23.295], [4.595, 4.998, 21.777], [3.473, 7.445, 16.285], [9.118, 2.582, 14.621], [9.784, 1.558, 18.953], [9.846, 9.132, 21.479], [1.104, 1.116, 23.242], [8.096, 10.247, 21.769], [8.273, 4.294, 17.763], [2.89, 1.38, 19.14], [5.141, 1.066, 15.9], [9.849, 1.157, 21.288], [4.598, 1.116, 23.241], [2.844, 3.885, 21.484], [7.94, 7.781, 18.895], [9.81, 5.641, 17.613], [4.598, 10.246, 21.77], [4.539, -0.069, 19.61], [1.094, 3.556, 23.302], [6.312, 10.291, 17.608], [5.784, 2.364, 17.283], [6.347, 6.408, 21.292], [2.846, 7.662, 22.874], [8.236, 5.352, 19.672], [2.846, 2.409, 22.869], [4.637, 4.1, 17.874], [9.847, 2.411, 22.87], [2.356, 8.669, 18.277], [1.034, 4.315, 17.554], [1.092, 8.809, 23.296], [1.096, 4.996, 21.777], [9.858, 6.832, 19.229], [3.648, 2.09, 15.098], [2.849, 1.162, 21.282], [4.475, 2.582, 19.347], [2.844, 6.851, 19.347], [4.592, 3.556, 23.298], [6.376, 6.583, 19.318], [4.222, 9.231, 17.647], [9.85, 3.881, 21.483], [8.089, 1.119, 23.239], [1.081, 7.864, 19.954], [1.103, 6.368, 23.246], [1.095, 10.248, 21.769], [10.289, 8.637, 18.244], [2.851, 6.412, 21.29], [2.845, 9.136, 21.487], [9.846, 6.408, 21.292], [8.098, 6.368, 23.248], [4.904, 9.462, 15.638], [6.291, 1.26, 19.081], [6.345, 1.158, 21.283], [4.598, 8.805, 23.295], [6.347, 7.66, 22.874], [3.562, 0.595, 17.346], [8.087, 0.057, 19.576], [9.847, 7.664, 22.871], [4.522, 5.325, 19.72], [4.781, 7.754, 18.917], [6.344, 2.41, 22.867], [8.098, 4.998, 21.774], [4.597, 6.365, 23.252], [1.092, 10.344, 19.52], [1.392, 3.112, 15.341], [8.005, 2.028, 14.701], [7.921, 2.589, 18.991], [2.654, 2.762, 15.732], [8.103, 8.345, 15.976], [4.257, 6.856, 13.598], [1.051, 8.975, 18.965], [9.91, 3.128, 17.515], [3.156, 5.647, 17.729], [2.712, 6.312, 16.537], [6.451, 6.732, 15.375], [7.73, 7.419, 15.086], [2.877, 3.205, 17.068], [1.579, 5.791, 16.105], [6.378, 5.11, 18.063], [0.309, 2.934, 13.848], [4.785, 7.705, 15.023], [6.342, 5.28, 15.719], [6.911, 1.41, 14.889], [0.657, 1.394, 13.03], [1.167, 5.375, 19.421]]}, "run_times": ["melt and quench of 2 cells with the learned potential PET-MAD, 64 runs (164 atoms): 2,203 to 5,410 s each on 4 vCPUs (AMD EPYC, Intel Xeon).", "r²SCAN relaxation, 128 runs (164 atoms): 99 to 746 s each on 16 vCPUs (AMD EPYC, Intel Xeon).", "HSE06 single point, 4 runs (164 atoms): 382 to 985 s each on 16 vCPUs (AMD EPYC, Intel Xeon)."]}